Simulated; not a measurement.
{"formula": "Ca4Al6O12Te", "space_group": "I-43m", "property": "surface energy and band edges", "of": {"face": "(2 1 1)", "terminations": ["half a plane of O, with O at 0.60 Å beneath it as cut", "half a plane of O, with 2 Al at 0.61 Å beneath it as cut"]}, "method": {"name": "r²SCAN on a slab", "program": "dft"}, "notes": ["The cut leaves half of one plane on each side, and a face that ends in a whole plane can have very different values.", "The cut breaks 3.9 Al–O (1.75 Å), 3.9 Ca–O (2.28 Å) and 1.0 Ca–Te (3.12 Å) bonds per nm², besides 3.9 Ca–O (3.09 Å) contacts, for the two new faces together.", "The slab's two sides differ, so its energy and stress are their means, and any pair of numbers is in the order of the terminations.", "The slab is bare and stoichiometric. A learned potential (PET-OMat) chose its cut.", "The values leave out spin–orbit coupling.", "The remaining notes are on the crystal's structure and ground state.", "The gap in r²SCAN is typically 20 to 30% too narrow, by our tests.", "With spin–orbit coupling a gap in r²SCAN is usually too narrow, so it needn't be nearer the real one than the gap without."], "caution": "Some of these results are doubtful; see the notes after them.", "structure": {"cell": {"a": 9.161}, "sites": [["Ca", "8c", 0.1968, 0.1968, 0.1968], ["Al", "12d", 0.25, 0.5, 0], ["O", "24g", 0.1504, 0.1504, 0.4371], ["Te", "2a", 0, 0, 0]], "relaxed_in": "r²SCAN", "starting_structure": "a calculated one from the Materials Project", "slab": {"atoms": 115, "thickness_A": 18.7, "surface_cell": {"a": 7.93, "b": 12.96, "gamma": 90.0}}}, "values": {"mean_surface_energy_J_per_m2": null, "ionisation_energy_eV": null, "electron_affinity_eV": null}, "ground_state": {"method": "r²SCAN", "program": "dft", "energy_above_hull_meV_per_atom": 0, "magnetic_order": "none"}, "notes_on_the_results": {"notes": ["As cut, the slab has an electric field inside, from a polar cut or from charge that passes between its sides, and it wasn't relaxed. Another termination of this face needn't have one. Such a field tilts a slab's levels, and makes its energy depend on its thickness. So its figures are unreliable, and none is given as a value."], "on_the_method": {"known_error": "None applies, since it gives no value."}}, "run_times": {"this_property": ["The learned potential PET-OMat, first guess at the structure, which DFT may not use (23 atoms): 10 s on 4 vCPUs (AMD EPYC).", "The learned potential PET-OMat, screening and relaxations of candidate slabs, 6 runs: from 2.1 min (at most 128 atoms, 1 face) to 8.2 min (at most 128 atoms, 7 faces) on 16 vCPUs (AMD EPYC), summing to 23 min.", "r²SCAN single point, 20 runs: from 32 s (69 atoms, 9 k-points, cell with vacuum) to 9.7 min (138 atoms, 24 k-points, cell with vacuum) on 16 vCPUs (AMD EPYC), summing to 54 min.", "r²SCAN single point, 6 runs (23 atoms): from 10 s (54 k-points) to 5.0 min (539 k-points) on 4 vCPUs, summing to 7.6 min.", "r²SCAN relaxation in a fixed cell (69 atoms, 4 k-points, cell with vacuum, 15 steps): 7 s on one H100 GPU.", "r²SCAN relaxation in a fixed cell (115 atoms, 4 k-points, cell with vacuum, 9 steps): 95 s on 16 vCPUs (AMD EPYC).", "r²SCAN single point with band energies (115 atoms, 9 k-points, bands at 12 k-points, cell with vacuum): 2.0 min on 16 vCPUs (AMD EPYC).", "r²SCAN single point with band energies (23 atoms, 3×3×3 k-mesh, bands at 1 k-point): 11 s on 4 vCPUs (AMD EPYC).", "HSE06 single point with band energies (23 atoms, 3×3×3 k-mesh, bands at 1 k-point): 37 s on 16 vCPUs (AMD EPYC).", "Together these used 22 vCPU-hours and 7 s of an H100.", "These runs were for 8 cuts of its faces together."]}}